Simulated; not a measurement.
{"formula": "LaYMgZn", "space_group": "P4mm", "property": "plasma frequency and Fermi velocity", "method": {"name": "r²SCAN", "program": "The DFT code and BoltzTraP2 26.3.1", "known_error": "In our tests on 28 metals, its plasma frequencies missed the measured ones by 13% in the median and were mostly too high, most of all in the magnets Fe and FeSn, at 1.7 and 2.6 times the measured."}, "notes": ["BoltzTraP2 interpolated the bands from 192 irreducible k-points. The sums over the Fermi surface are at 300 K, without spin–orbit coupling. The plasma frequency is Drude's, unscreened. All electrons are taken to have one mean free path λ, which isn't calculated. Correlations that make electrons heavier are left out.", "These are the figures of the magnetic order that is given, and can change much with that order."], "caution": "The crystal's structure or ground state is in some doubt; see the notes after the results.", "structure": {"cell": {"a": 3.683, "c": 7.965}, "sites": [["La", "1a", 0, 0, 0], ["Y", "1a", 0, 0, 0.4452], ["Mg", "1b", 0.5, 0.5, 0.7045], ["Zn", "1b", 0.5, 0.5, 0.2497]], "relaxed_in": "r²SCAN", "starting_structure": "a calculated one from the Alexandria database"}, "values": {"plasma_frequency_eV": 2.74, "rms_fermi_velocity_1e5_m_per_s": 2.95, "resistivity_times_mean_free_path_1e-16_ohm_m2": 22.2, "lowest_plasma_frequency_eV": 2.5, "highest_plasma_frequency_eV": 3.17, "resistivity_times_mean_free_path_along_best_axis_1e-16_ohm_m2": 17.7, "resistivity_times_mean_free_path_along_worst_axis_1e-16_ohm_m2": 25.5, "spin_polarisation_of_current_percent": -21}, "ground_state": {"method": "r²SCAN", "program": "dft", "energy_above_hull_meV_per_atom": 24, "magnetic_order": "ferromagnetic"}, "notes_on_the_results": {"notes": ["The plasma frequency is 2.50 eV in the ab plane and 3.17 along c, with a root mean square of 2.74.", "The resistivity times λ is 25.5 × 10⁻¹⁶ Ω m² in the ab plane and 17.7 along c, with a harmonic mean of 22.2.", "The mean plasma frequency is 1.73 eV for the majority spin and 2.13 eV for the minority spin, which add in squares. In these sums the two spins have 0.27 and 0.62 states per eV and atom, with root-mean-square velocities of 3.37 and 2.74 × 10⁵ m/s. With one relaxation time, the current's spin polarisation is 21%, in favour of the minority spin.", "The remaining notes are on the crystal's structure and ground state.", "DFT often gives a metal weak moments that the real one lacks, so this one's may not be real."]}, "run_times": {"this_property": ["r²SCAN single point with band energies, 3 runs (4 atoms, 1,960 k-points, spin-polarised): from 21 s (bands at 192 k-points) to 27 s (bands at 320 k-points) on 16 vCPUs (AMD EPYC), summing to 72 s.", "BoltzTraP2, band interpolation and Boltzmann transport, 2 runs (4 atoms): 6 s (11 bands, 192 irreducible k-points) and 7 s (10 bands, 75 irreducible k-points) on 4 vCPUs (AMD EPYC).", "Together these used 20 vCPU-minutes."]}}